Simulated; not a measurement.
{"formula": "Fr2LiTmAt6", "space_group": "Fm-3m", "property": "band gap", "method": {"name": "HSE06, without phonons or spin–orbit coupling, but for the values that name the coupling", "program": "our DFT code", "known_error": "We have no test against measurement on compounds of At, and in our tests on ten ionic halides to which it gave 4 to 6 eV, HSE06 was 1.1 to 2.6 eV narrower than the measured band gap."}, "notes": ["Real 4f levels can lie within the gap, and absorb light below it.", "The remaining notes are on the crystal's structure and ground state.", "Nearly all the compounds of At and Fr from which the hull is built are copies of like elements' compounds, so a missing competing phase is likelier than usual.", "Tm is calculated as trivalent, with its 4f electrons held in the core, so their moment and levels are left out. Its PAW file is pslibrary's, regenerated with an added f projector that was set by agreement with VASP.", "The ground state's values with spin–orbit coupling are our DFT code's without it, plus the changes that VASP finds in r²SCAN, since our DFT code can't add it with our PAW files that hold 4f electrons in the core."], "caution": "The crystal's structure or ground state is in some doubt; see the notes after the results.", "structure": {"cell": {"a": 12.162}, "sites": [["Fr", "8c", 0.25, 0.25, 0.25], ["Li", "4a", 0, 0, 0], ["Tm", "4b", 0.5, 0.5, 0.5], ["At", "24e", 0.249, 0, 0]], "relaxed_in": "r²SCAN+rVV10", "starting_structure": "a guess, made by putting other elements into another crystal's structure, with its cell estimated from like compounds, by learned potentials and a fit to DFT's volumes"}, "values": {"band_gap_eV": 3.43, "gap_type": "direct", "valence_top_at": "Γ", "conduction_bottom_at": "Γ", "least_direct_gap_eV": 3.43, "band_gap_with_spin_orbit_eV": 2.81, "least_direct_gap_with_spin_orbit_eV": 2.81}, "ground_state": {"method": "r²SCAN+rVV10", "program": "our DFT code", "energy_above_hull_meV_per_atom": 9, "band_gap_eV": 3.19, "band_gap_with_spin_orbit_eV": 2.57, "magnetic_order_without_4f_moments": "none"}, "notes_on_the_results": {"notes": ["The gap with spin–orbit coupling is HSE06's, less the 0.62 eV that the coupling takes from the gap in VASP's r²SCAN on this structure. That is only an estimate, and may be too wide, since VASP's band edges weren't searched for. The least direct gap with it is estimated in the same way. The coupling can't be added in our DFT code, since our PAW files with 4f electrons in the core are only scalar-relativistic.", "The remaining notes are on the crystal's structure and ground state.", "Tm's empty 4f level may really lie below the conduction band, and narrow the gap. Spin–orbit coupling, left out unless a result names it, is strong in At. In our r²SCAN tests it raised four astatides' formation energies by 0.2 eV per At atom, lowered KAtF₄'s by as much, and narrowed the astatides' gaps by up to 0.9 eV.", "The ground state's band edges weren't searched for again with spin–orbit coupling, so its gap with that may be too wide."]}, "run_times": {"this_property": ["Our DFT code, HSE06 single point with band energies (10 atoms, 16 k-points, bands at 2 k-points): 36 s on 32 vCPUs (AMD EPYC)."]}}